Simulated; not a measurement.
{"material": "amorphous Ti₄₇Zn₃₄Nb₁₉ oxide", "nominal_atomic_percent": {"Nb": 6.9, "O": 63.7, "Ti": 17.06, "Zn": 12.34}, "how_its_cells_were_made": "The learned potential PET-MAD-S 1.6 cooled 6 melts of about 97 atoms (starting temperature 2800 to 3900 K) at 62 to 86 K/ps, with its pressure corrected to DFT's, to 45% of their starting temperature, and then to 300 K in a few ps. VASP, in r²SCAN+rVV10 without spin, then relaxed each glass's atoms and volume at 0 K. Springs kept the hot anions from pairing. So fast a quench leaves more disorder than a real glass has, and the composition may really crystallise or unmix.", "cells": 6, "density": {"method": "The volume that VASP's r²SCAN+rVV10 gave after the learned potential's quench.", "known_error": "It was 4% from the measured density (root mean square) in 45 oxide glasses and dense films.", "g_per_cm3": 4.59}, "thermal_conductivity": {"method": "Calculated by the harmonic theory of Allen and Feldman, in r²SCAN+rVV10 without spin, by our plane-wave PAW DFT code. That relaxed each cell's atoms again at its volume, to 0.003 eV/Å, and found its force constants by perturbation theory, at 500 eV and Γ. They were interpolated to 4×4×4 wavevectors, with the long-ranged forces of the Born charges. A mode's diffusivity sums its couplings to the others by the heat flux, and we gave that sum's delta function a Gaussian's standard deviation of 1.1 to 1.2 meV, which is four spacings of the lower half of the modes. The modes have Bose–Einstein statistics, and the structure is frozen at every temperature. Anharmonicity, the long free paths of sound waves, any electrons' heat and a film's interfaces are left out.", "known_error": "It usually reads low, and it failed its check on films. For about 55 bulk oxide glasses at room temperature, it gave a median 0.8 of the measured value, and 0.65 to 1.1 for eight in ten. About a quarter of those were measured as diffusivities, which we multiplied by our own heat capacities. For 19 oxide and nitride films the median was 0.8 too, but that range was 0.5 to 1.6, and it predicted the changes between one laboratory's films no better than assuming none. In–Zn and In–Ga–Zn oxides read 0.45 to 0.75, and no oxide of Hf or Zr could be checked. Other temperatures are nearly unchecked, and the cold values can be much lower still, as Si₃N₄'s was at 100 K.", "numerical_tests": "In tests on three to fourteen oxide cells each, other k-points, a higher cutoff or HSE06 moved the value at 300 K by under 2%. Twice the atoms moved Al₂O₃'s by 2%, and SiO₂'s by −1 ± 8%. VASP's force constants, with our own sum, agreed within 3% in two cells.", "cautions": ["Some of these results are doubtful; see the notes after them."], "at_300_k_w_per_m_k": 1.0, "its_standard_error_over_the_cells": 0.03, "by_cell_at_300_k_w_per_m_k": {"1": 1.09, "2": 0.907, "3": 0.981, "4": 0.942, "5": 1.03, "6": 1.06}, "thermal_diffusivity_at_300_k_mm2_per_s": 0.383, "by_temperature_w_per_m_k": {"100 K": 0.486, "150 K": 0.685, "200 K": 0.828, "250 K": 0.929, "300 K": 1.0, "400 K": 1.09, "500 K": 1.14, "600 K": 1.18}, "notes_on_the_results": {"cautions": ["In cell 5, some interpolated modes away from Γ are imaginary, and are left out."]}}, "minimum_thermal_conductivity": {"method": "Cahill and Pohl's formula, for comparison, with the speeds of sound from Voigt's averages of VASP's r²SCAN+rVV10 elastic constants. For those a learned potential proposed how the ions follow a strain.", "known_error": "For about 75 oxides and nitrides, the value at 300 K was a median 1.0 times the measured one, and 0.7 to 1.6 for eight in ten. Such cells' Young's moduli average about a fifth under the measured ones, so the speeds are probably a tenth low.", "longitudinal_and_transverse_speeds_km_per_s": [5.68, 2.95], "at_300_k_w_per_m_k": 1.1, "at_high_temperature_w_per_m_k": 1.2}, "thermodynamics": {"method": "Our harmonic sums over the same r²SCAN+rVV10 modes of our DFT code, at constant volume.", "known_error": "They weren't checked against measurements. They leave out anharmonicity, expansion, the glass transition and the configurational entropy.", "heat_capacity_j_per_g_k": {"100 K": 0.231, "150 K": 0.352, "200 K": 0.447, "250 K": 0.518, "300 K": 0.57, "400 K": 0.636, "500 K": 0.675, "600 K": 0.698}, "vibrational_entropy_at_300_k_j_per_k_and_mole_of_atoms": 19.3, "zero_point_energy_mev_per_atom": 69.7}, "vibrations": {"method": "Our sums over the same harmonic r²SCAN+rVV10 modes and Allen–Feldman diffusivities of our DFT code, with the cells pooled. A participation ratio is 1 where all atoms share a mode's energy equally.", "known_error": "They weren't checked against measurements. In four cells of various glasses, VASP's wavenumbers agreed within about 5 cm⁻¹ (root mean square). So small a cell describes the lowest band poorly, and overstates a localised mode's participation ratio.", "columns": ["per cent of the modes", "their mean diffusivity in mm²/s", "per cent of the conductivity at 300 K", "their mean participation ratio at Γ", "per cent of the infrared intensity at Γ, by the Born charges of every cell"], "by_wavenumber_per_cm": {"0 to 50": [1.3, 1.029, 4.6, 0.18, 0.1], "50 to 100": [6.6, 0.527, 12.0, 0.26, 1.0], "100 to 150": [9.5, 0.449, 14.4, 0.34, 1.9], "150 to 200": [8.9, 0.441, 12.9, 0.43, 4.4], "200 to 250": [8.7, 0.405, 11.2, 0.46, 6.0], "250 to 300": [8.4, 0.374, 9.6, 0.46, 8.8], "300 to 350": [8.0, 0.342, 7.8, 0.46, 9.0], "350 to 400": [7.4, 0.324, 6.4, 0.43, 10.0], "400 to 450": [6.7, 0.279, 4.7, 0.37, 7.7], "450 to 500": [6.5, 0.265, 4.0, 0.33, 10.7], "500 to 550": [5.6, 0.261, 3.1, 0.3, 9.6], "550 to 600": [4.7, 0.278, 2.5, 0.3, 8.1], "600 to 650": [4.2, 0.293, 2.1, 0.27, 8.1], "650 to 700": [3.3, 0.264, 1.3, 0.25, 5.4], "700 to 750": [2.6, 0.3, 1.1, 0.25, 2.7], "750 to 800": [2.5, 0.306, 0.9, 0.23, 2.6], "800 to 850": [2.5, 0.262, 0.7, 0.19, 1.7], "850 to 900": [1.7, 0.229, 0.4, 0.12, 1.4], "900 to 950": [0.7, 0.124, 0.1, 0.06, 0.5], "950 to 1000": [0.1, 0.086, 0.0, 0.04, 0.2]}}, "dielectric_response": {"method": "Perturbation theory in r²SCAN+rVV10 by our DFT code, on a shifted 2×2×2 mesh, with the ions' part from the harmonic modes at Γ. One soft mode can dominate that part in a cell, so these are medians over every cell.", "known_error": "These weren't themselves checked against measurements. In 356 oxide cells both constants were a median 2% above those of a method in VASP, whose static constant erred by about 25% against measured oxides. That one was 1.6 to 1.8 times too high for five of nine films with much La or Zr, and only 0.4 to 0.6 of the four highest measured constants, those of Nb₂O₅, SrTa₂O₆, LaLuO₃ and a bismuth borate.", "electronic_dielectric_constant": 5.01, "static_dielectric_constant": 26.8, "mean_born_charges_e": {"Nb": 6.29, "O": -2.51, "Ti": 5.08, "Zn": 2.36}}, "run_times": ["r²SCAN+rVV10 relaxation, perturbation theory with a field and Allen–Feldman sums in our DFT code, 6 runs (96 to 100 atoms): 484 to 567 s each on 16 vCPUs (AMD EPYC)."]}